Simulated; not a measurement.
{"formula": "Tl2ZrSe3", "space_group": "P2_1/m", "property": "electronic permittivity and Born charges", "method": {"name": "HSE06 perturbation theory, with the ions held, on the structure from r²SCAN+rVV10", "program": "dft", "known_error": "In our tests of HSE06 on 19 crystals without moments, the electronic permittivity was typically 2% from the measured one, and at worst 35% too low."}, "notes": ["The structure's stability wasn't tested in HSE06.", "The values leave out spin–orbit coupling.", "The remaining notes are on the crystal's structure and ground state.", "Without spin–orbit coupling, a narrow gap in r²SCAN+rVV10 of a compound of Sb, Te, Hg or Tl can be too wide as well as too narrow."], "caution": "Some of these results are doubtful; see the notes after them.", "structure": {"cell": {"a": 8.101, "b": 3.915, "c": 10.643, "beta": 96.83}, "sites": [["Tl", "2e", 0.0659, 0.25, 0.1581], ["Tl", "2e", 0.7487, 0.25, 0.5036], ["Zr", "2e", 0.4085, 0.25, 0.8335], ["Se", "2e", 0.1279, 0.25, 0.6887], ["Se", "2e", 0.4504, 0.25, 0.2912], ["Se", "2e", 0.6946, 0.25, 0.0134]], "relaxed_in": "r²SCAN+rVV10", "starting_structure": "a calculated one from the Materials Cloud three-dimensional crystals database, as copied in the data set Massive Atomic Diversity"}, "values": {"electronic_permittivity": null, "refractive_index": null, "principal_refractive_indices": null, "birefringence": null, "reflectance_below_the_gap": null, "electronic_polarisability_Å3_per_formula_unit": null, "electronic_permittivity_tensor": null, "born_charges_e": null}, "ground_state": {"method": "r²SCAN+rVV10", "program": "dft", "energy_above_hull_meV_per_atom": 0, "magnetic_order": "none"}, "notes_on_the_results": {"notes": ["The numbers that follow are only as calculated, and are too unsure to count as results. The response to a field didn't converge with the k-points of our usual mesh, and no finer one was run.", "Electronic permittivity ε∞, with the ions held: 8.93 along b, and from 8.47 to 9.24 in the plane of a and c, with a mean of 8.88. Well below the gap and above the vibrations, the mean gives a refractive index of 2.980, and the birefringence is 0.129.", "Born charges in e, as means over directions: Tl1 +2.29 (principal values +1.43, +1.62 and +3.81), Tl2 +2.07 (principal values +1.56, +1.75 and +2.91), Zr +4.94 (principal values +3.13, +4.90 and +6.78), Se1 −3.03 (principal values −4.07, −2.86 and −2.17), Se2 −3.12 (principal values −4.10, −3.21 and −2.05), Se3 −3.15 (principal values −3.70, −3.12 and −2.63).", "Where the gap without exact exchange is narrow or closed, as it is here, HSE06's electronic permittivity can be far off."]}, "run_times": {"this_property": ["HSE06 single point (12 atoms, 24 k-points): 21 s on 16 vCPUs (Intel Xeon).", "HSE06 DFPT permittivity and Born charges with their ground state (12 atoms, 24 k-points): 15 min on 32 vCPUs (Intel Xeon).", "Together these used 8.1 vCPU-hours."]}}